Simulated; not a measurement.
{"formula": "C14H11BrN2O4", "space_group": "P-1", "property": "refractive index and optical absorption", "method": {"name": "r²SCAN+rVV10 by independent particles, moved to HSE06's gap, without excitons, local fields, phonons or spin–orbit coupling", "program": "dft", "known_error": "In our tests on three crystals of molecules or rare-gas atoms the refractive index was 6 to 9% too high, partly because their relaxed cells are denser than the measured ones."}, "notes": ["Local fields, which are strong in a molecule or a molecular ion, would lower the index most along its bonds, and can halve the birefringence, though they hardly changed a carbonate's.", "The onsets rest on HSE06's gap, which is too narrow in such crystals, and leave out excitons, which lower a real edge and so take back much of that error, or reverse it. In our two tests, that gap lay 0.3 and 0.4 eV above the measured edge of absorption.", "Coordinates of k are in the reciprocal axes of the conventional cell."], "caution": "Some of these results are doubtful; see the notes after them.", "structure": {"cell": {"a": 5.999, "b": 7.595, "c": 14.105, "alpha": 91.1, "beta": 85.85, "gamma": 78.97}, "sites": [["C", "2i", 0.0167, 0.0899, 0.1087], ["C", "2i", 0.0409, 0.3569, 0.3444], ["C", "2i", 0.0535, 0.4318, 0.2559], ["C", "2i", 0.1097, 0.0399, 0.7162], ["C", "2i", 0.1148, 0.9093, 0.2446], ["C", "2i", 0.1366, 0.4593, 0.7767], ["C", "2i", 0.1676, 0.6135, 0.601], ["C", "2i", 0.1765, 0.9772, 0.1573], ["C", "2i", 0.2073, 0.869, 0.8525], ["C", "2i", 0.2327, 0.1833, 0.4628], ["C", "2i", 0.2727, 0.9304, 0.7646], ["C", "2i", 0.276, 0.7851, 0.2997], ["C", "2i", 0.3477, 0.42, 0.721], ["C", "2i", 0.3566, 0.5036, 0.6337], ["H", "2i", 0.0663, 0.1457, 0.042], ["H", "2i", 0.1418, 0.0715, 0.4638], ["H", "2i", 0.1554, 0.0906, 0.6477], ["H", "2i", 0.1543, 0.285, 0.5172], ["H", "2i", 0.1851, 0.6752, 0.5329], ["H", "2i", 0.2117, 0.4058, 0.2115], ["H", "2i", 0.3505, 0.9469, 0.1258], ["H", "2i", 0.4105, 0.1355, 0.476], ["H", "2i", 0.447, 0.892, 0.7343], ["H", "2i", 0.4878, 0.7236, 0.1777], ["H", "2i", 0.5169, 0.481, 0.5912], ["O", "2i", 0.0872, 0.5745, 0.0877], ["O", "2i", 0.2373, 0.258, 0.3709], ["O", "2i", 0.2371, 0.7664, 0.3853], ["O", "2i", 0.2649, 0.292, 0.9055], ["N", "2i", 0.1023, 0.3883, 0.8705], ["N", "2i", 0.4656, 0.6944, 0.2472], ["Br", "2i", 0.4306, 0.7264, 0.9214]], "relaxed_in": "r²SCAN+rVV10", "starting_structure": "a measured one from the Crystallography Open Database"}, "values": {"refractive_index_at_long_wavelengths": 1.9, "electronic_permittivity": 3.62, "refractive_index_at_589_nm": 2.03, "refractive_index_at_589_nm_by_polarisation": {"at 32° from b": 1.55, "at 26° from c": 2.15, "at 33° from a": 2.32}, "birefringence_at_long_wavelengths": 0.615, "birefringence_at_589_nm": 0.77, "abbe_number": null, "onset_of_direct_absorption_at_1_per_μm_eV": 2.6, "onset_above_band_gap_eV": 0.02, "onset_of_direct_absorption_at_10_per_μm_eV": 2.65, "direct_absorption_at_589_nm_per_μm": 0, "efficiency_of_an_ideal_solar_cell_0.5_μm_thick_by_direct_absorption_percent": 9.4}, "ground_state": {"method": "r²SCAN+rVV10", "program": "dft", "energy_above_hull_meV_per_atom": 369, "magnetic_order": "none"}, "notes_on_the_results": {"notes": ["Every transition is moved up by 0.78 eV, which makes the least direct gap 2.60 eV, as in HSE06. That is also its band gap, to within 0.02 eV.", "The transition across r²SCAN+rVV10's least direct gap, at a point near k = (0.01, 0.31, 0.01), is weak: its Kane energy 2|p|²/m is 0.28 eV, as a mean over polarisations. The first transition at that point whose mean Kane energy is 1 eV or more lies 1.45 eV higher. But absorption is strong just above that gap, so the transition across the least direct gap doesn't describe the edge.", "Some polarisation reaches 1 per μm at 2.60 eV, but from 3.14 to 3.33 eV none does, and only at 3.50 eV do they all. The first polarisation lies at 38° from a and the last at 41° from c, 71° apart. In between, the strongest absorption falls back to 0.00 per μm, at 3.22 eV.", "Up to 10 eV, the mean ε₂, smoothed by 0.1 eV, has 6 peaks, of which the lowest in energy and the most prominent are 1.9 at 2.8 eV, 3.3 at 4.0 eV, 3.5 at 4.7 eV and 4.2 at 5.6 eV.", "The mean index rises by 0.3099 from 656 to 486 nm, for an Abbe number of 3.3, which doesn't count, since the crystal absorbs at or near those wavelengths.", "Sunlight (AM1.5G) offers 5.2 mA/cm² above the band gap of 2.58 eV, of which a film 500 nm thick on a mirror, with no reflection at its front, absorbs 4.5. With only the radiative loss of a perfect absorber with that gap, a film's efficiency would be 9.4%.", "A weaker band lies below the main absorption, and the onset at 1 per μm may be either's.", "The remaining notes are on the crystal's structure and ground state.", "In our tests on crystals of molecules, so narrow a gap in r²SCAN+rVV10 was typically 25 to 40% narrower than HSE06's, which may itself be too narrow."]}, "run_times": {"this_property": ["HSE06 single point with band energies (64 atoms, 18 k-points, bands at 7 k-points): 89 s on 32 vCPUs (Intel Xeon).", "r²SCAN+rVV10 single point with independent-particle optics (64 atoms, 30 k-points, 261 bands, k·p interpolation between the k-points): 1.7 min on 16 vCPUs (Intel Xeon).", "r²SCAN+rVV10 single point with independent-particle optics (64 atoms, 30 k-points, 1 k-point for the optics, 83 empty bands): 50 s on 16 vCPUs (Intel Xeon).", "Together these used 88 vCPU-minutes."]}}